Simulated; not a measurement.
{"formula": "YNi", "space_group": "Pnma", "property": "relaxed structure and ground state", "method": {"name": "RPBE", "program": "dft", "in_general": "The crystal is relaxed with density functional theory in a plane-wave PAW code, using RPBE, a GGA functional, with spin. DFT starts from a learned potential's guess (PET-MAD or PET-OMat) where that lies near the starting structure, and from the starting structure too where the guess goes far. A few collinear magnetic orders are tried wherever a moment survives, and the relaxation keeps the starting symmetry unless such an order lowers it. All this is at 0 K, for perfectly ordered crystals, without zero-point energy, spin–orbit coupling, a Hubbard U or long-range dispersion forces."}, "structure": {"cell": {"a": 7.23, "b": 4.169, "c": 5.567}, "sites": [["Y", "4c", 0.1803, 0.25, 0.1332], ["Ni", "4c", 0.0356, 0.25, 0.6219]], "relaxed_in": "RPBE", "starting_structure": "a measured one from the Crystallography Open Database", "before_relaxation": {"space_group": "Pnma", "cell": {"a": 7.156, "b": 4.124, "c": 5.515}, "sites": [["Y", "4c", 0.1798, 0.25, 0.1325], ["Ni", "4c", 0.0357, 0.25, 0.6233]]}}, "values": {"volume_Å3_per_atom": 20.97, "density_g_per_cm3": 5.84, "formation_energy_eV_per_atom": -0.439, "band_gap_eV": 0.0, "magnetic_order": "none"}, "measured": ["Measured at an unlisted temperature: a = 7.156 Å, b = 4.124 Å and c = 5.515 Å (Klepp and Parthé, Acta Crystallographica B 36, 3093, 1980; COD 2106095). The relaxed volume is 3.1% larger. In the measured cell, the relaxed fractional coordinates put every atom within 0.01 Å of its measured place."], "notes_on_the_results": {"notes": ["Relaxed YNi: space group Pnma, 8 atoms in the primitive cell, 20.97 Å³ per atom, 5.84 g/cm³", "Neighbours: Y has 7 Ni at 2.91 to 3.03 Å and 6 Y (4 at 3.62 and 2 at 3.65 Å). Ni has 2 Ni at 2.54 Å (110° apart) and 7 Y at 2.91 to 3.03 Å.", "Formation energy: −0.439 eV per atom, from hcp Y (space group P6_3/mmc) and ferromagnetic fcc Ni (space group Fm-3m).", "Magnetism: no moments. No lower state came from starting with parallel or opposed spins.", "Band gap (RPBE): none, so it is a metal. The density of states at the Fermi level, averaged over about 0.1 eV, is 0.79 per eV per atom."]}, "run_times": {"this_calculation": ["RPBE single point, 15 runs (8 atoms): from 8 s (200 k-points, light settings) to 22 s (200 k-points, spin-polarised, light settings) on 4 vCPUs (Intel Xeon), summing to 3.7 min.", "RPBE single point, 2 runs (16 atoms, 5×5×5 k-mesh, spin-polarised, light settings): 13 to 23 s each on 16 vCPUs.", "RPBE relaxation (8 atoms, 240 k-points, 6 steps): 18 s on 4 vCPUs (Intel Xeon).", "RPBE single point with band energies (8 atoms, 280 k-points, bands at 250 k-points): 15 s on 4 vCPUs (Intel Xeon).", "Together these used 27 vCPU-minutes."]}}